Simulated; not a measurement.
{"formula": "Lu2Hf2O7", "space_group": "C2/m", "property": "spin–orbit splittings at the band edges", "method": {"name": "r²SCAN with spin–orbit coupling", "program": "dft", "known_error": "In our tests on 11 semiconductors with no atom heavier than tellurium, r²SCAN's split-off energies were typically 5% under the measured ones (in Carrier and Wei, arXiv:cond-mat/0403409), while its gaps are usually too narrow, and its spin splittings have had only one test against measurement (Sakano et al., arXiv:1205.3005)."}, "notes": ["The bands, and so the gap, were made self-consistent with spin–orbit coupling, with no atom moved.", "The crystal has an inversion, which with time reversal keeps every level twofold, so no band's spins are split.", "r²SCAN puts lutetium's filled 4f level too high, so it may form the valence top here or mix into it, where a real crystal's doesn't.", "Coordinates of k are in the reciprocal axes of the conventional cell.", "The remaining notes are on the crystal's structure and ground state.", "The gap in r²SCAN is typically 20 to 30% too narrow, by our tests.", "With spin–orbit coupling a gap in r²SCAN is usually too narrow, so it needn't be nearer the real one than the gap without."], "caution": "The crystal's structure or ground state is in some doubt; see the notes after the results.", "values": {"r²SCAN_gap_without_the_coupling_eV": 4.6, "r²SCAN_gap_with_the_coupling_eV": 4.49, "valence_top_at": "zone-boundary point k = (0, 1, 0.5)", "conduction_bottom_at": "Γ", "valence_spin_splitting_meV": 0, "valence_spin_splitting_coefficient_α_eV_Å": 0, "conduction_spin_splitting_meV": 0, "conduction_spin_splitting_coefficient_α_eV_Å": 0}, "structure": {"cell": {"a": 6.805, "b": 9.298, "c": 5.509, "beta": 100.06}, "sites": [["Lu", "4g", 0, 0.31, 0], ["Hf", "4i", 0.2572, 0, 0.3985], ["O", "2c", 0, 0, 0.5], ["O", "4i", 0.4415, 0, 0.733], ["O", "8j", 0.2315, 0.1759, 0.1989]], "relaxed_in": "r²SCAN", "starting_structure": "a calculated one from the Alexandria database"}, "ground_state": {"method": "r²SCAN", "program": "dft", "energy_above_hull_meV_per_atom": 129, "magnetic_order": "none"}, "notes_on_the_results": {"notes": ["Without the coupling, neither edge is a threefold level that lies clear of the other bands, so no split-off energy is given.", "The remaining notes are on the crystal's structure and ground state.", "Another structure of this formula, one built by analogy in space group Fd-3m, lies 42 meV per atom below the crystal."]}, "run_times": {"this_property": ["r²SCAN+SOC single point with band energies (11 atoms, 60 k-points, with a search for the band edges over many further k-points): 18 s on 16 vCPUs (AMD EPYC)."]}}